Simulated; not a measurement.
{"film": "RhSi", "face": "MnP-type RhSi(011)", "precursor": "Rh(acac)3", "co_reactants": ["SiH4", "H2"], "abbreviations": {"Hacac": "acetylacetone (enol), C5H8O2", "acac": "acetylacetonate, C5H7O2"}, "about": "A calculated cycle of thermal atomic layer deposition (ALD), in growth on one face of the film itself, so it says nothing of nucleation on another material. Its values are calculated, and use a measurement only where they say so. The precursor and the process may never have been tried, and volatility wasn't calculated. * marks an adsorbed species, (g) a gas and (s) a solid. Formulas show which atoms are joined, and no multiple bonds.", "caveat": "In rev-vdW-DF2's tests of this slab with Cl, CO and an adatom, a finer k-mesh than the energies' moved an energy of adsorption by up to 0.02 eV (1.2%), and more held layers by 0.05 eV (3.8%), where the percentages are of those energies' mean size. The film is taken to be this form of the crystal, though it may grow in another, or be amorphous.", "series": ["Thermal ALD on MnP-type RhSi(011) with SiH4 and then H2, in which the metal's precursor changes", "Thermal ALD on MnP-type RhSi(011) from Rh(acac)3, in which the co-reactant changes", "Thermal ALD from Rh(acac)3 and SiH4 and then H2, in which the film or its face changes"], "conditions": "Rh(acac)3 at 10 Pa for 2 s, then SiH4 at 100 Pa for 10 s, then H2 at 100 Pa for 10 s, each followed by 5 s in vacuum.", "method": {"slab": "The slab was cut from the crystal at rev-vdW-DF2's lattice (a = 5.570, b = 3.107, c = 6.393 Å), and is 7.0 Å thick, with its lowest 50% of atoms held and Si outermost. In rev-vdW-DF2 it had the lowest surface energy of 38 endings of 9 low-index faces that aren't polar, each in its smallest cell, at chemical potentials midway between those of the film's equilibria with its two neighbouring solids.", "dft": "Plane-wave PAW DFT in our DFT code. Each adsorbed fragment and each step was calculated alone on a slab about 11 to 14 Å wide. Learned potentials proposed poses and paths, and rev-vdW-DF2 gave the structures and the adsorbates' harmonic vibrations. r²SCAN+rVV10, optB88-vdW and RPBE are single points on those. optB88-vdW is close kin to rev-vdW-DF2, so their agreement shows little. RPBE has no dispersion, and can leave a molecule unbound on those structures, which acts as a false barrier to its landing, so its kinetics means little for bulky precursors.", "network": "The steps were listed by rule: the loss of each ligand, the scissions of small fragments, chosen transfers of H and of ligands, and the ways to volatile products. A step outside that list may be faster. A metal complex or silane that any of our cycles doses is taken only in the pose in which it lands, even where a step makes it on the face. Some have a form that is lower by 0.2 to about 2 eV, so such a step can be far too slow. A larger ligand breaks down only by the one or two routes that a rough search with the learned potential PET-MAD found easiest, and takes H in one order. That choice matters: for one Ru precursor, adding other cycles' carbon fragments cut the growth 7 to 600 times, and the precursor's own deposition thousands of times.", "rates": "Harmonic transition-state theory, on the adsorbates' own modes less a saddle's lowest, with those under 50 cm⁻¹ raised to that, and ideal gases with their full entropy. There's no tunnelling, and equivalent paths count once. Diffusion and a molecule's landing in its adsorbed state are assumed to have no barrier. An atom joins or leaves a solid, with no barrier, as a bare adatom. On a flat face a lone one usually lies well above the solid, so the last ligand may leave more easily at a real step or island. A metal atom can also do so with one of the face's O, as at a kink, and in a further run with one halogen. Either can give etching, which may or may not be real. Where DFT's layers of a compound film's own elements, or of Al or Zn, gather into islands, atoms also pass straight between those and the solids, which can speed etching as well as growth, though a step's values are a lone adatom's. Other atoms first have to leave theirs.", "simulation": "Our own mean-field rate equations, with 15 sites a nm² and nothing fitted to measurements, ran from the clean face for up to 100 cycles. Residues can go on building up for thousands, so even a growth that isn't marked as still changing may later fall, or stop. By-products never return, one with a metal, Si or B but no C or H leaves no faster than its vapour pressure in that functional allows (where it isn't also a reactant, and the calculated solids and 100 Pa of O2 can make it up; RPBE's is often many powers of ten above the others', and can give false etching), and the face keeps its structure. In a cycle, residues stay on top and block the face, and a solid that their chemical potentials favour is only noted. The precursor was also run by itself, on the steps that all its cycles on this face share, and once more with its metal's carbides, nitrides, oxides and phosphides free to grow and one atomic layer of the film within reach. Any carbon of its own can also become graphite, with no barrier, in a third such run, and in no other. In those three its own O, and its N except on a nitride, are crowded as its other fragments are. No other solid has a surface of its own, so the model can miss the growth of an oxide that ends a real window. The cycles ended sooner only where they repeated exactly, or were very slow to integrate. Any others are marked as still changing if their deposit varied by over 5% plus 0.005 atoms a nm² in the last 30, unless they swing. A swing's mean can depend on the time steps. The metal and each calculated compound of the film's two elements can grow, with no barrier to nucleation or to mixing, though a bare metal atom reaches a compound only through its pure solid, and one atomic layer of the earlier film can react in each cycle, or in the whole of a reactant's run by itself. Many windows rest on that depth. Si or B that nothing takes up stays adsorbed, so its dose limits itself by assumption. Bare foreign adatoms that are under 1e-20 a site name no solid, unless the face also holds islands of them, or bare carbon chains.", "crowding": "A fragment's binding weakens as in DFT's layers of it, or of one with the same two or more atoms other than H, and steeply beyond the densest, which a small cell can make too sharp for a large ligand. Any other, and NH3, is raised by the layer's spreading pressure times its van der Waals footprint, and if it's volatile by at most its binding. Any attraction in DFT's layers is left out, unless single atoms gather into islands. A gas with a calculated vapour pressure counts as volatile above 1e-4 Pa, a sharp switch that can itself start or stop the growth. Only this cycle's own layers lend their curves, so another cycle on this face may crowd the same fragment differently. A molecule that may lie on top of the layer takes almost no room, so one that evaporates slowly can pile up past a layer. A metal complex's saddle is raised as its reactants are, and any other by the mean of its two sides. There are no hydrogen bonds between unlike species, so NH3 and H2O are hindered too much. In 5678 of our rev-vdW-DF2 calculations of a fragment or a saddle in a layer of another, made after this rule was chosen, the mean rise was 0.52 eV, and 0.80 eV by this rule, whose mean error was 0.50 eV (77% of the rises' mean size). 40% of those layers were of O, CO, Cl or F, and 75% on pure metals. A full layer can jam, since a step's products need their whole size in it, which can give a false lack of growth. Growth can be very sensitive to those sizes: making one residue 7% smaller cut one cycle's a hundredfold, and giving fragments that differ only in H their own sizes, in place of one, moved some onsets by over 200 K, in several functionals alike. The model also assumes that H crowds only H, that bare metal atoms crowd only each other, that a co-reactant's own O, N, halogen, Si, B, Al or Zn species crowd only each other (but for O beside a halide or oxide precursor), and that all the rest crowd each other. In DFT's layers those groups do crowd each other. The assumption stands in for a real layer's defects and for reactions on top of it, so the groups' amounts can add up to more than a real face holds. One further run has a single group. Where a layer was calculated in two cells, and its lone fragment binds more strongly in the wider one than in the narrower, that gain is left out, as is any smaller repulsion."}, "checks_against_measurements": ["This model missed our pass mark against published processes (70% of each outcome right, and temperatures within 50 K, better than guessing their median and 75% in order). So did an earlier version, whose cases guided its changes. It ran at its own doses, on flat faces, and is fitted to no case, but wasn't built blind to any. Growth counted, self-limited or not, at any temperature that the paper tried, unless one foreign solid stayed favoured. The figures are rev-vdW-DF2's. Its new cases are too few for a pass. Of 6 processes that grew the metal, it grew it in 3, but all of those are just old cases with one more dose. In 6 that grew an oxide or a nitride, it grew no metal, but nothing else either. For 7 precursors, its temperatures of decomposition were a mean 219 K from the published ones (42% of the absolute temperature; +162 K with its sign), or 120 K (23%; +40 K) if their carbon can become graphite, against 85 K for guessing their median. Many of the published ones are only upper bounds, and one is disputed. On the old cases, which are no test of the changes, it grew the metal in 19 of the 24 that did (RPBE in 4, and rev-vdW-DF2 in 2 if every adsorbate crowds every other), and wrongly in 3 of the 11 that didn't. It was off by 78 K (16%; +58 K) in 18 lowest reported temperatures of growth, against 47 K for guessing, and by 267 K (50%; +255 K) in 8 of decomposition, or 126 K (24%; +37 K) with graphite, against 86 K. Temperatures outside 50 to 650 °C count as those ends, and without graphite 9 of the 15 precursors didn't decompose below 650 °C. Most of the processes that grew the metal burn the ligands of Ru, Rh or Ir, and none confirms the model's growth from a chloride, or of a silicide or an aluminide.", "Against the tabulated enthalpies of 26 whole reactions of 12 precursors (halides, carbonyls and RuO₄), for each molecule of precursor, the mean absolute error was 1.57 eV (47% of the mean size) in rev-vdW-DF2, 1.59 (47%) in r²SCAN+rVV10, 1.94 (57%) in optB88-vdW and 1.76 (52%) in RPBE. Every one was too far uphill in every method, so the methods' spread doesn't show this error. VASP repeated three of them in all but RPBE, and was a further 0.05 to 0.36 eV uphill (2% to 13% of the error). In rev-vdW-DF2, 93 differences between them of over 0.3 eV (5.1 on average) were 15% off, and 95% had the right sign. So rev-vdW-DF2 missed our pass mark (0.5 eV and 15%). For 3 that burn two precursors' ligands, the mean absolute error was 5.53 eV (8.9% of the mean size) in rev-vdW-DF2, 4.46 (7.1%) in r²SCAN+rVV10, 5.67 (9.1%) in optB88-vdW and 4.88 (7.8%) in RPBE. So rev-vdW-DF2 missed our pass mark (the same).", "Against 15 barriers of small molecules on Ru, Rh, Ir and NiAl, derived from measurements (three are those of functionals that match molecular beams, one of them RPBE), the mean absolute error was 0.41 eV (46% of the mean size) in rev-vdW-DF2, 0.50 (55%) in r²SCAN+rVV10, 0.35 (39%) in optB88-vdW and 0.16 (18%) in RPBE. On average rev-vdW-DF2 put the 7 from the gas 0.56 eV (77%) too low, the 5 splittings on the surface 0.29 eV (31%) too low and the 3 recombinations 0.28 eV (22%) too high. In rev-vdW-DF2, 29 differences between them of over 0.2 eV (0.87 on average) were 58% off, and 86% had the right sign. So rev-vdW-DF2 missed our pass mark (0.2 eV and 25%, with differences under 50% off and 85% right in sign). RPBE met it. Trends between faces are barely tested. No measured case had a halogen, a precursor or a large ligand, or was on Mo or a silicide.", "Against 9 binding energies of H, O and small molecules on Ru, Rh and Ir, derived from measurements, the mean absolute error was 0.33 eV (29% of the mean size) in rev-vdW-DF2, 0.49 (43%) in r²SCAN+rVV10, 0.33 (29%) in optB88-vdW and 0.29 (25%) in RPBE. In rev-vdW-DF2, all of them were too strong. RPBE's error is mostly that of NH₃ and two alkanes, which it binds too weakly or not at all. In rev-vdW-DF2, 7 differences between them of over 0.2 eV (0.61 on average) were 25% off, and 100% had the right sign. So rev-vdW-DF2 missed our pass mark (0.2 eV and 25%, with differences under 50% off and 85% right in sign). Trends between faces are barely tested. No measured case had a halogen, a precursor or a large ligand, or was on Mo or a compound."], "this_network": {"fragments": 62, "steps": {"with a saddle": 88, "with an estimated top": 2}, "layers": 15}, "how_steps_are_given": "Each functional's list is the reaction energy and the barrier (electronic, in eV), and log10 of the rate constant per second at 200, 300 and 400 °C. All are for the bare face, and count from reactants that lie apart, so crowding changes them. A rate is the constant times each reactant's coverage, and a landing's is for one site at its dose's pressure. The bonds and the prefactor are rev-vdW-DF2's, and the prefactor goes with the electronic barrier at 300 °C. The lists of fastest steps rank only scissions, chosen transfers and desorption, and not additions or most other reverse steps, which may be faster.", "cycle": {"simulation": "rev-vdW-DF2's at 375 °C", "outcome": "self-limited growth", "its last cycle's balance for each Rh atom, to two figures, without traces but with side reactions, which an endless supply of gas can make huge": "Rh(acac)3(g) + 1.3 SiH4(g) → 0.33 Rh3Si4(s) + 2.9 CH3CCH(g) + 1.8 CH2CO(g) + 0.12 C2H4(g) + 0.18 CO2(g) + 0.41 C2H2(g) + 1.5 CO(g) + 2.5 H2(g) + 2.4 H2O(g)", "route": "One closed route along that cycle's net flows, for one unit of Rh3Si4. Others run beside it, so its net reaction needn't be the balance. On balance this route takes up no H2.", "net": {"reaction": "3 Rh(acac)3(g) + 4 SiH4(g) → Rh3Si4(s) + 9 CH3CCH(g) + 9 CH2CO(g) + 7/2 H2(g) + 9 H2O(g)", "electronic energy, and free energy at 200, 300 and 400 °C with each gas at 1 bar, in eV": {"rev-vdW-DF2": [22.47, 2.14, -1.75, -5.61], "r²SCAN+rVV10": [24.58, 4.25, 0.36, -3.5], "optB88-vdW": [23.52, 3.2, -0.69, -4.56], "RPBE": [16.48, -3.85, -7.74, -11.6]}, "agreement": "The functionals disagree on the sign at 300 °C, where they differ by up to 8.10 eV, or 307% of its mean size.", "by_other_methods": {"about": "Enthalpy at 298 K, partly from measurement. The gases and the solid's free atoms are in each method, in Gaussians, with rev-vdW-DF2's vibrations. The atoms condense by their elements' measured enthalpies of sublimation (CRC Handbook, 2000), and a compound forms from its elements in rev-vdW-DF2. It has no spin–orbit coupling, whose lowering of a heavy atom would put deposition further downhill. No rate or simulation uses it. Against the tabulated enthalpies of 12 reductions of gaseous halides and oxides by H₂, the mean absolute error was 0.46 eV (20% of the mean size) in ωB97M-V, 0.55 (23%) in ωB97M(2) and 0.35 (15%) in CCSD(T). So ωB97M-V missed our pass mark (0.5 eV and 15%). On the 26 reactions by which the slabs' methods were checked, the mean absolute error was 0.72 eV (21% of the mean size) in ωB97M-V, 0.85 (25%) in ωB97M(2) and 0.32 (9.4%) in CCSD(T). On the 3 that burn ligands, the mean absolute error was 1.68 eV (2.7% of the mean size) in ωB97M-V, 1.68 (2.7%) in ωB97M(2) and 0.32 (2.1%) in CCSD(T) (on the 1 that gave a value). No scored case had Rh or Ir.", "enthalpy_at_25_°C_eV": {"ωB97M-V": 17.78, "ωB97M(2)": 19.11}}}, "doses": [{"dose": "Rh(acac)3", "sum": "3 Rh(acac)3(g) + 3 Si* → 3 RhSi(s) + 9 CH3CCH(g) + 9 CH2CO(g) + 9 OH*", "steps": [{"step": "Rh(acac)3(g) → Rh(acac)3*", "times": "3", "rev-vdW-DF2": [-1.7, 0.0, 3.6, 3.6, 3.5], "r²SCAN+rVV10": [-2.1, 0.0, 3.6, 3.6, 3.5], "optB88-vdW": [-1.85, 0.0, 3.6, 3.6, 3.5], "RPBE": [0.98, 0.98, -15.2, -13.3, -12.0]}, {"step": "Rh(acac)3* → Rh(acac)2* + acac*", "times": "3", "note": "Its top isn't a converged saddle, but is held where a learned potential's was.", "rev-vdW-DF2": [-3.26, 0.61, 7.5, 8.7, 9.5], "r²SCAN+rVV10": [-3.37, 0.57, 7.9, 9.0, 9.8], "optB88-vdW": [-3.25, 0.42, 9.6, 10.4, 10.9], "RPBE": [-2.66, 0.23, 11.6, 12.0, 12.3], "log10_prefactor": 14.1}, {"step": "Rh(acac)2* → Rh(acac)* + acac*", "times": "3", "rev-vdW-DF2": [-0.9, 0.46, 7.6, 8.4, 9.0], "r²SCAN+rVV10": [-0.89, 0.58, 6.3, 7.4, 8.2], "optB88-vdW": [-0.7, 0.43, 7.9, 8.7, 9.3], "RPBE": [-0.27, 0.34, 8.9, 9.5, 10.0], "bonds_at_the_saddle": "Rh–O 3.06 Å", "log10_prefactor": 12.5}, {"step": "Rh(acac)* → Rh* + acac*", "times": "3", "rev-vdW-DF2": [0.78, 1.26, 1.1, 3.3, 4.8], "r²SCAN+rVV10": [0.84, 1.35, 0.0, 2.4, 4.1], "optB88-vdW": [0.85, 1.23, 1.4, 3.5, 5.0], "RPBE": [0.99, 0.99, 1.6, 3.5, 4.9], "bonds_at_the_saddle": "Rh–C 4.51 Å", "log10_prefactor": 14.3}, {"step": "acac* → CH3C(O)CHC(CH2)O* + H*", "times": "9", "rev-vdW-DF2": [-0.22, 0.57, 9.1, 10.0, 10.5], "r²SCAN+rVV10": [-0.25, 0.61, 8.7, 9.6, 10.2], "optB88-vdW": [-0.34, 0.51, 9.7, 10.4, 10.9], "RPBE": [-0.31, 0.51, 9.7, 10.4, 10.9], "bonds_at_the_saddle": "C–H 1.71 Å", "log10_prefactor": 14.9}, {"step": "CH3C(O)CHC(CH2)O* → CH3C(CH)O* + CH2CO*", "times": "9", "rev-vdW-DF2": [0.45, 1.24, -0.1, 2.2, 3.7], "r²SCAN+rVV10": [0.34, 1.3, -0.7, 1.6, 3.3], "optB88-vdW": [0.6, 1.35, -1.3, 1.2, 2.9], "RPBE": [0.26, 1.23, 0.1, 2.3, 3.8], "bonds_at_the_saddle": "C–C 2.13 Å", "log10_prefactor": 13.1}, {"step": "CH3C(CH)O* → CH3C(C)O* + H*", "times": "9", "rev-vdW-DF2": [0.83, 1.4, -0.4, 2.0, 3.7], "r²SCAN+rVV10": [0.82, 1.44, -0.8, 1.7, 3.4], "optB88-vdW": [0.81, 1.46, -1.0, 1.5, 3.3], "RPBE": [0.82, 1.51, -1.5, 1.1, 2.9], "bonds_at_the_saddle": "C–H 1.64 Å", "log10_prefactor": 14.3}, {"step": "CH3C(C)O* → CH3CC* + O*", "times": "9", "rev-vdW-DF2": [0.67, 1.56, -2.3, 0.6, 2.6], "r²SCAN+rVV10": [0.71, 1.67, -3.4, -0.4, 1.8], "optB88-vdW": [0.61, 1.42, -0.8, 1.8, 3.6], "RPBE": [0.74, 1.46, -1.2, 1.5, 3.3], "bonds_at_the_saddle": "C–O 2.23 Å", "log10_prefactor": 14.3}, {"step": "CH3CC* + H* → CH3CCH*", "times": "9", "rev-vdW-DF2": [-0.6, 0.58, 7.1, 8.2, 8.9], "r²SCAN+rVV10": [-0.57, 0.63, 6.7, 7.8, 8.6], "optB88-vdW": [-0.63, 0.66, 6.3, 7.5, 8.3], "RPBE": [-0.59, 0.69, 6.0, 7.2, 8.1], "bonds_at_the_saddle": "C–H 1.60 Å", "log10_prefactor": 13.3}, {"step": "CH3CCH* → CH3CCH(g)", "times": "9", "rev-vdW-DF2": [2.09, 2.09, -3.6, 0.1, 2.7], "r²SCAN+rVV10": [2.29, 2.29, -5.8, -1.7, 1.2], "optB88-vdW": [2.06, 2.06, -3.3, 0.4, 2.9], "RPBE": [1.3, 1.3, 4.8, 7.1, 8.6], "log10_prefactor": 18.5}, {"step": "CH2CO* → CH2CO(g)", "times": "9", "rev-vdW-DF2": [1.69, 1.69, 1.0, 4.0, 6.1], "r²SCAN+rVV10": [1.94, 1.94, -1.6, 1.8, 4.2], "optB88-vdW": [1.63, 1.63, 1.7, 4.6, 6.6], "RPBE": [0.87, 0.87, 9.8, 11.2, 12.3], "log10_prefactor": 18.9}, {"step": "H* + O* → OH*", "times": "9", "rev-vdW-DF2": [-1.08, 0.44, 9.0, 9.7, 10.2], "r²SCAN+rVV10": [-1.16, 0.5, 8.4, 9.2, 9.8], "optB88-vdW": [-1.0, 0.54, 7.9, 8.8, 9.5], "RPBE": [-1.16, 0.42, 9.2, 9.9, 10.4], "bonds_at_the_saddle": "O–H 1.62 Å", "log10_prefactor": 13.6}, {"step": "Rh* → Rh(s)", "times": "3", "reaction_energy_eV": {"rev-vdW-DF2": -0.7, "r²SCAN+rVV10": -0.77, "optB88-vdW": -0.65, "RPBE": -0.54}}, {"step": "3/4 Rh(s) + Si* → 1/4 Rh3Si4(s)", "times": "4", "reaction_energy_eV": {"rev-vdW-DF2": -0.84, "r²SCAN+rVV10": -1.01, "optB88-vdW": -0.78, "RPBE": -0.84}}, {"step": "Rh3Si4(s) → 3 RhSi(s) + Si*", "reaction_energy_eV": {"rev-vdW-DF2": -0.31, "r²SCAN+rVV10": -0.2, "optB88-vdW": -0.33, "RPBE": -0.3}}]}, {"dose": "SiH4", "sum": "3 RhSi(s) + 4 SiH4(g) + 9 OH* → Rh3Si4(s) + 7/2 H2(g) + 9 H2O(g) + 3 Si*", "steps": [{"step": "SiH4(g) → SiH4*", "times": "4", "rev-vdW-DF2": [-0.42, 0.0, 5.2, 5.1, 5.1], "r²SCAN+rVV10": [-0.51, 0.0, 5.2, 5.1, 5.1], "optB88-vdW": [-0.37, 0.0, 5.2, 5.1, 5.1], "RPBE": [0.14, 0.14, 1.1, 1.6, 1.9]}, {"step": "SiH4* → SiH3* + H*", "times": "4", "rev-vdW-DF2": [-1.01, 0.09, 12.1, 12.3, 12.4], "r²SCAN+rVV10": [-1.13, 0.12, 11.8, 12.0, 12.2], "optB88-vdW": [-0.97, 0.05, 12.5, 12.6, 12.7], "RPBE": [-0.95, 0.05, 12.5, 12.6, 12.7], "bonds_at_the_saddle": "Si–H 1.60 Å", "log10_prefactor": 13.1}, {"step": "SiH3* → SiH2* + H*", "times": "4", "rev-vdW-DF2": [-0.09, 0.2, 11.1, 11.4, 11.6], "r²SCAN+rVV10": [-0.11, 0.19, 11.1, 11.4, 11.7], "optB88-vdW": [-0.14, 0.19, 11.1, 11.4, 11.7], "RPBE": [-0.1, 0.2, 11.0, 11.4, 11.6], "bonds_at_the_saddle": "Si–H 1.99 Å", "log10_prefactor": 13.1}, {"step": "SiH2* → SiH* + H*", "times": "4", "rev-vdW-DF2": [0.03, 0.46, 8.1, 8.9, 9.5], "r²SCAN+rVV10": [0.0, 0.49, 7.8, 8.7, 9.3], "optB88-vdW": [0.04, 0.52, 7.4, 8.3, 9.0], "RPBE": [-0.13, 0.36, 9.2, 9.8, 10.2], "bonds_at_the_saddle": "Si–H 1.71 Å", "log10_prefactor": 12.9}, {"step": "SiH* → Si* + H*", "times": "4", "rev-vdW-DF2": [-0.23, 0.35, 9.7, 10.3, 10.7], "r²SCAN+rVV10": [-0.21, 0.38, 9.4, 10.1, 10.5], "optB88-vdW": [-0.28, 0.38, 9.4, 10.1, 10.5], "RPBE": [-0.21, 0.4, 9.1, 9.8, 10.3], "bonds_at_the_saddle": "Si–H 1.58 Å", "log10_prefactor": 13.4}, {"step": "3 RhSi(s) + Si* → Rh3Si4(s)", "reaction_energy_eV": {"rev-vdW-DF2": 0.31, "r²SCAN+rVV10": 0.2, "optB88-vdW": 0.33, "RPBE": 0.3}}, {"step": "OH* + H* → H2O*", "times": "9", "rev-vdW-DF2": [0.85, 1.15, 1.0, 3.0, 4.5], "r²SCAN+rVV10": [0.95, 1.26, -0.2, 2.0, 3.6], "optB88-vdW": [0.98, 1.3, -0.6, 1.7, 3.3], "RPBE": [0.91, 1.28, -0.4, 1.9, 3.5], "bonds_at_the_saddle": "O–H 1.26 Å", "log10_prefactor": 13.1}, {"step": "H2O* → H2O(g)", "times": "9", "rev-vdW-DF2": [0.65, 0.65, 9.1, 10.1, 10.8], "r²SCAN+rVV10": [0.77, 0.77, 7.9, 9.1, 10.0], "optB88-vdW": [0.63, 0.63, 9.3, 10.3, 11.0], "RPBE": [0.27, 0.27, 13.0, 13.1, 13.1], "log10_prefactor": 15.9}, {"step": "2 H* → H2*", "times": "7/2", "note": "Its top is the highest of several saddles.", "rev-vdW-DF2": [0.52, 0.73, 6.4, 7.7, 8.5], "r²SCAN+rVV10": [0.69, 0.84, 5.3, 6.7, 7.7], "optB88-vdW": [0.55, 0.88, 4.9, 6.4, 7.5], "RPBE": [0.46, 0.84, 5.3, 6.7, 7.7], "bonds_at_the_saddle": "H–H 1.30 Å", "log10_prefactor": 14.1}, {"step": "H2* → H2(g)", "times": "7/2", "rev-vdW-DF2": [0.05, 0.05, 11.7, 11.7, 11.6], "r²SCAN+rVV10": [0.05, 0.05, 11.7, 11.7, 11.6], "optB88-vdW": [0.07, 0.07, 11.6, 11.5, 11.5], "RPBE": [-0.01, 0.0, 12.4, 12.3, 12.1], "log10_prefactor": 12.2}]}]}, "competing_reactions": {"fastest_steps_of_each_reactant_and_ligand": {"Rh(acac)3*": [{"step": "Rh(acac)3* → Rh(acac)2* + acac*", "values": "as above"}, {"step": "Rh(acac)3* → Rh(acac)3(g)", "rev-vdW-DF2": [1.7, 1.7, 3.3, 6.4, 8.6], "r²SCAN+rVV10": [2.1, 2.1, -1.0, 2.8, 5.5], "optB88-vdW": [1.85, 1.85, 1.7, 5.1, 7.5], "RPBE": [-0.98, 0.0, 13.0, 13.1, 13.1], "log10_prefactor": 21.4}, {"step": "Rh(acac)3* → Rh(CH3C(O)CHC(CH2)O)(acac)2* + H*", "rev-vdW-DF2": [-2.0, 0.82, 5.1, 6.4, 7.3], "r²SCAN+rVV10": [-2.13, 0.82, 5.1, 6.4, 7.3], "optB88-vdW": [-2.23, 0.86, 4.7, 6.1, 7.0], "RPBE": [-1.53, 1.0, 3.2, 4.8, 5.9], "bonds_at_the_saddle": "C–H 1.78 Å", "log10_prefactor": 13.6}], "SiH4*": [{"step": "SiH4* → SiH3* + H*", "values": "as above"}, {"step": "SiH4* → SiH4(g)", "rev-vdW-DF2": [0.42, 0.42, 11.1, 11.7, 12.1], "r²SCAN+rVV10": [0.51, 0.51, 10.1, 10.9, 11.5], "optB88-vdW": [0.37, 0.37, 11.6, 12.2, 12.5], "RPBE": [-0.14, 0.0, 13.0, 13.1, 13.1], "log10_prefactor": 15.4}], "H2*": [{"step": "H2* → H2(g)", "values": "as above"}, {"step": "H2* → 2 H*", "note": "Its top is the highest of several saddles.", "rev-vdW-DF2": [-0.52, 0.21, 8.6, 8.8, 9.0], "r²SCAN+rVV10": [-0.69, 0.15, 9.3, 9.4, 9.5], "optB88-vdW": [-0.55, 0.32, 7.4, 7.8, 8.1], "RPBE": [-0.46, 0.39, 6.7, 7.3, 7.7], "bonds_at_the_saddle": "H–H 1.30 Å", "log10_prefactor": 10.7}], "acac*": [{"step": "acac* → CH3C(O)CHC(CH2)O* + H*", "values": "as above"}]}, "the_precursor_alone": {"about": "One dose and purge of the precursor on the clean face at 400 °C, in rev-vdW-DF2's simulation.", "gases_given_off_less_taken_up_per_nm2": {"CH3CCH(g)": 10, "CH2CO(g)": 6.8, "H2(g)": 5.5, "CO(g)": 4.8, "Rh(acac)3(g)": -3.5, "H2O(g)": 1.9, "CO2(g)": 0.94}, "left_on_each_nm2": {"O*": 4.0, "OH*": 1.5, "CH3C(C)O*": 0.23, "CH3C(CH)O*": 0.067}, "one_of_its_routes": "3/2 RhSi(s) + Rh(acac)3(g) → 1/2 Rh5Si3(s) + 3 CH3CCH(g) + 3 CH2CO(g) + 3/2 H2(g) + 3 O*", "steps": [{"step": "Rh(acac)3(g) → Rh(acac)3*", "values": "as above"}, {"step": "Rh(acac)3* → Rh(acac)2* + acac*", "values": "as above"}, {"step": "Rh(acac)2* → Rh(acac)* + acac*", "values": "as above"}, {"step": "Rh(acac)* → Rh* + acac*", "values": "as above"}, {"step": "acac* → CH3C(O)CHC(CH2)O* + H*", "times": "3", "values": "as above"}, {"step": "CH3C(O)CHC(CH2)O* → CH3C(CH)O* + CH2CO*", "times": "3", "values": "as above"}, {"step": "CH3C(CH)O* → CH3C(C)O* + H*", "times": "3", "values": "as above"}, {"step": "CH3C(C)O* → CH3CC* + O*", "times": "3", "values": "as above"}, {"step": "CH3CC* + H* → CH3CCH*", "times": "3", "values": "as above"}, {"step": "CH3CCH* → CH3CCH(g)", "times": "3", "values": "as above"}, {"step": "CH2CO* → CH2CO(g)", "times": "3", "values": "as above"}, {"step": "2 H* → H2*", "times": "3/2", "values": "as above"}, {"step": "H2* → H2(g)", "times": "3/2", "values": "as above"}, {"step": "Rh* → Rh(s)", "values": "as above"}, {"step": "5/2 RhSi(s) → 1/2 Rh5Si3(s) + Si*", "times": "3/5", "reaction_energy_eV": {"rev-vdW-DF2": 0.69, "r²SCAN+rVV10": 0.85, "optB88-vdW": 0.67, "RPBE": 0.67}}, {"step": "3/4 Rh(s) + Si* → 1/4 Rh3Si4(s)", "times": "4/3", "values": "as above"}, {"step": "5/11 Rh3Si4(s) → 3/11 Rh5Si3(s) + Si*", "times": "11/15", "reaction_energy_eV": {"rev-vdW-DF2": 0.23, "r²SCAN+rVV10": 0.37, "optB88-vdW": 0.22, "RPBE": 0.23}}]}, "by_thermodynamics": {"about": "Each reactant's most favourable overall reaction by itself or with the film, whatever its rate, among the calculated solids and this network's gases, by rev-vdW-DF2's free energy at 300 °C.", "Rh(acac)3": {"reaction": "9 RhSi(s) + Rh(acac)3(g) → 2 Rh5Si3(s) + 3 SiO2(s) + 39/4 C(s) + 21/4 CH4(g)", "electronic energy, and free energy at 200, 300 and 400 °C with each gas at 1 bar, in eV": {"rev-vdW-DF2": [-16.01, -18.42, -18.85, -19.25], "r²SCAN+rVV10": [-17.09, -19.49, -19.93, -20.33], "optB88-vdW": [-16.74, -19.14, -19.58, -19.98], "RPBE": [-13.93, -16.34, -16.77, -17.17]}, "agreement": "The functionals agree on the sign at 300 °C, where they differ by up to 3.16 eV, or 17% of its mean size."}, "SiH4": {"reaction": "3 RhSi(s) + SiH4(g) → Rh3Si4(s) + 2 H2(g)", "electronic energy, and free energy at 200, 300 and 400 °C with each gas at 1 bar, in eV": {"rev-vdW-DF2": [-0.26, -0.77, -0.87, -0.97], "r²SCAN+rVV10": [-0.26, -0.77, -0.87, -0.97], "optB88-vdW": [-0.15, -0.66, -0.75, -0.85], "RPBE": [-0.06, -0.58, -0.67, -0.77]}, "agreement": "The functionals agree on the sign at 300 °C, where they differ by up to 0.20 eV, or 25% of its mean size."}, "H2": "none"}, "decomposition_in_the_gas": {"method": "Single points in Gaussian bases in our DFT code, on PBE0-D3(BJ) structures, for the single steps that a search with the learned potential OrbMol-v2 found likeliest. Saddles have transition-state theory's rates, and bonds that break without one a ceiling, from rejoining at every collision. The rates are for 10 Pa of the vapour in 100 Pa of N2, and are forward ones alone, so less is lost where the products rejoin. Surfaces, chains and routes of several steps aren't counted, and can be far faster. Against 5 measured rates of silanes' and aluminium alkyls' eliminations at high pressure, the rates were off by a mean factor of 18.1 in ωB97M-V, 19.8 in PBE0-D3(BJ) and 86.0 in r²SCAN-D4. As free-energy barriers, in ωB97M-V, 8 differences between them of over 0.2 eV (0.68 on average) were 29% off, and 100% had the right sign. So ωB97M-V missed our pass mark (tenfold, with differences under 50% off and 85% right in sign). No transition metal's rate was checked, nor the slowing at low pressure. These rates aren't in the simulation.", "Rh(acac)3": {"fastest_at_400_°C": "Rh(acac)3 → Rh(acac)2 + acac", "log10 of a ceiling on the calculated channels' forward rate per second at 200, 300 and 400 °C": {"ωB97M-V": [-8.3, -3.0, 0.8], "PBE0-D3(BJ)": [-8.3, -2.9, 0.8], "r²SCAN-D4": [-11.1, -5.8, -1.7], "ωB97M(2)": [-11.8, -5.9, -1.7]}}, "SiH4": {"fastest_at_400_°C": "SiH4 → SiH2 + H2", "doubts": ["This molecule is one of the check's. At 837 °C and high pressure, ωB97M-V's rate for single molecules is 7.4 times too slow."], "log10 of the calculated channels' forward rate per second at 200, 300 and 400 °C": {"ωB97M-V": [-13.9, -9.4, -6.3], "PBE0-D3(BJ)": [-14.8, -10.2, -6.9], "r²SCAN-D4": [-15.2, -10.5, -7.2], "ωB97M(2)": [-14.9, -10.2, -7.0], "CCSD(T)": [-14.4, -9.8, -6.7]}}, "H2": {"fastest_at_400_°C": "H2 → 2 H", "log10 of a ceiling on the calculated channels' forward rate per second at 200, 300 and 400 °C": {"ωB97M-V": [-39.8, -31.6, -25.8], "PBE0-D3(BJ)": [-38.0, -30.1, -24.5], "r²SCAN-D4": [-39.4, -31.3, -25.6], "ωB97M(2)": [-39.8, -31.6, -25.8], "CCSD(T)": [-40.2, -31.9, -26.1]}}}}, "simulated_growth": {"about": "Simulated every 25 °C. Growth is the metal's atoms a nm² in the last cycle, and counts from 0.15. It's unlimited, as in chemical vapour deposition, if it's over 30 or if a dose of the precursor by itself still deposits over a quarter as much after 200 to 1,900 s of it, on the shared steps, which lack any traps or routes that this cycle's add. That deposit may then still be changing, by tenfold or more. What one reactant deposits otherwise is named at about that share, and etching is a net loss of the metal. Such rates assume an endless supply of gas. Self-limited growth needn't be saturated, since the cycle may clear the residues that stop a reactant by itself. A window is where growth is self-limited, the metal's share of the deposit is within 9 at.% of the film's, the precursor doesn't go on depositing with its residues, and no foreign solid is named. One is named only if it's favoured at the end of every dose (in unlimited growth, of the precursor's), among the elements and the incomplete set of compounds, nearly all binary, that were calculated. The face also has to hold over one atom a nm² of each of its foreign elements, even if only in whole ligands, so a solid may be favoured within a window too. Of several, the one that gains most for each of its atoms is named, though another may be more stable. Here the precursor by itself gets up to 2,900 s, which end in up to 600 doses of 2 s. Wherever growth passed those tests as self-limited, up to five cycles were also run with the precursor's dose 100 times as long, and likewise with that of any co-reactant with Al or Zn. The precursor's part of a deposit is its metal, and that co-reactant's is all the rest. Unless that part was then under 4.5 atoms a nm², or under 7.5 times the usual growth, whole runs followed with the dose 10 and 100 times as long, and one that swings gives its mean. A rise from one length to the next is steep if each usual dose's length adds over 0.15 atoms a nm², and over a quarter of the usual growth. Growth doesn't count as self-limited where that part passes 45 atoms a nm² (80 for the precursor on a metal, with a co-reactant of Si or B, or with one of Al or Zn where the precursor alone deposits under 0.15) with or after a steep rise, even if it then levels off. Where the hundredfold dose gave under 45, but over 13.5 and over 22.5 times the usual growth, a dose 1,000 times as long was run too, which counts only if its own rise is steep. All those runs start from the clean face, which a longer dose can poison sooner, so a rise can be missed. The amounts are given up to 400 °C, and not for the further runs. All four functionals put every checked deposition from a halide, a carbonyl or RuO4 too far uphill, by about half of its enthalpy's mean size, so a lack of growth, or etching, may be false even where they agree.", "doubt": "At 375 and 475 to 500 °C in rev-vdW-DF2; 425 to 650 °C in r²SCAN+rVV10; 325 to 650 °C in optB88-vdW the deposit's ratio of Si to Rh is over an eighth off 1, so some or all of it is another silicide or the metal, though it counts as RhSi. Any metal from the precursor by itself grows at this compound face's rates, though it would soon cover the face, so such growth may be false. The precursor's carbon has no sink in the model's main runs, so any that stays shuts the face, and limits the growth by assumption. A lack of deposition by the precursor alone, or a window's upper end, is therefore no sign that it's stable. In the other limit, if its carbon can also become graphite with no barrier, which may be too easy, the precursor alone first goes on depositing at 375 °C in rev-vdW-DF2. Only bare C atoms and chains become graphite, so any other fragments can jam the face, and delay that by over 100 K. In rev-vdW-DF2 at 375 °C more of the metal goes into Rh3Si4 than into RhSi. It counts as the film because the whole deposit is within 9 at.% of its composition. Growth counts as self-limited at 475 to 500 °C in rev-vdW-DF2, though it's unlimited at a lower temperature. Only thresholds tell the two apart, so it may still rise in step with the dose. Whether rev-vdW-DF2 has a window rests on which adsorbates are assumed to crowd each other.", "rev-vdW-DF2": {"outcomes": {"50 to 100 °C": "no growth of RhSi", "125 °C": "no growth of RhSi, with solid SiO2 favoured", "150 °C": "no growth of RhSi, with solid SiC favoured", "175 to 250 °C": "no growth of RhSi, with solid SiO2 favoured", "275 to 325 °C": "self-limited growth, with solid SiO2 favoured", "350 °C": "self-limited growth, with solid SiC favoured", "375 °C": "self-limited growth", "400 to 450 °C": "unlimited growth, with solid SiO2 favoured", "475 to 500 °C": "self-limited growth; a dose converts or removes nearly all of the main solid within reach, so the amounts may depend on that assumed depth", "525 to 575 °C": "unlimited growth, with solid SiO2 favoured; a dose converts or removes nearly all of the main solid within reach, so the amounts may depend on that assumed depth", "600 to 650 °C": "unlimited growth, with solid SiO2 favoured"}, "°C": [100, 150, 200, 250, 300, 350, 400], "Rh in a cycle": [0, 0, 0, 0.056, 0.63, 2.1, 3.5], "Si in a cycle": [0, 0, 0, 0.075, 0.84, 2.8, 4.7], "Rh from the precursor alone, with no sink for its carbon": [0, 0, 0, 0, 0, 0, 1.6], "Rh from the precursor alone, if its residues can form solids, and its carbon graphite, with no barrier": [0, 0, 0, 0, 0, 0, 1.8], "C left in broken ligands by its first dose": [8.4, 12, 12, 13, 14, 7.7, 0.96], "at_250_°C_where_the_cycles_give_no_growth": {"left_on_each_nm2": {"Si*": 15, "CH3C(CH)O*": 5.1, "CH3C(C)O*": 0.14, "OH*": 0.064}, "most_limiting_step": "CH3C(C)O* → CH3CC* + O*, in the dose and purge of SiH4. Its barrier on the bare face is 1.56 eV. Made ten times faster both ways, it raises the growth a few cycles later from 0.056 to 0.11, the most of 32 tried that pile up no residue. Over the last 20 of 200 more cycles the mean growth is 0.11 with that haste, and 0.056 without."}}, "r²SCAN+rVV10": {"outcomes": {"50 to 150 °C": "no growth of RhSi", "175 to 300 °C": "no growth of RhSi, with solid SiO2 favoured", "325 to 375 °C": "self-limited growth, with solid SiO2 favoured", "400 °C": "self-limited growth, with solid SiC favoured", "425 to 650 °C": "self-limited growth"}, "°C": [100, 150, 200, 250, 300, 350, 400], "Rh in a cycle": [0, 0, 0, 0, 0.096, 0.66, 2.1], "Si in a cycle": [0, 0, 0, 0, 0.13, 0.89, 2.8], "Rh from the precursor alone, with no sink for its carbon": [0, 0, 0, 0, 0, 0, 0], "Rh from the precursor alone, if its residues can form solids, and its carbon graphite, with no barrier": [0, 0, 0, 0, 0, 0, 0], "C left in broken ligands by its first dose": [8.5, 9.0, 12, 14, 15, 14, 8.5], "at_300_°C_where_the_cycles_give_no_growth": {"left_on_each_nm2": {"Si*": 15, "CH3C(CH)O*": 4.8, "CH3C(C)O*": 0.29, "OH*": 0.17}, "most_limiting_step": "CH3CCH* → CH3CCH(g), in the dose and purge of Rh(acac)3. Its barrier on the bare face is 2.29 eV. Made ten times faster both ways, it raises the growth a few cycles later from 0.096 to 0.21, the most of 30 tried that pile up no residue. Over the last 20 of 200 more cycles the mean growth is 0.21 with that haste, and 0.096 without."}}, "optB88-vdW": {"outcomes": {"50 to 75 °C": "no growth of RhSi", "100 to 250 °C": "no growth of RhSi, with solid SiO2 favoured", "275 to 300 °C": "self-limited growth, with solid SiO2 favoured", "325 to 650 °C": "self-limited growth"}, "°C": [100, 150, 200, 250, 300, 350, 400], "Rh in a cycle": [0, 0, 0, 0.13, 1.1, 2.5, 3.3], "Si in a cycle": [0, 0, 0, 0.17, 1.5, 3.4, 4.4], "Rh from the precursor alone, with no sink for its carbon": [0, 0, 0, 0, 0, 0, 0], "Rh from the precursor alone, if its residues can form solids, and its carbon graphite, with no barrier": [0, 0, 0, 0, 0, 0, 0], "C left in broken ligands by its first dose": [8.7, 13, 13, 12, 8.5, 0.94, 0], "at_250_°C_where_the_cycles_give_no_growth": {"left_on_each_nm2": {"Si*": 15, "CH3C(CH)O*": 2.9, "CH3*": 1.0, "OH*": 0.88}}}, "RPBE": {"outcomes": {"50 to 650 °C": "no growth of RhSi"}, "°C": [100, 150, 200, 250, 300, 350, 400], "Rh in a cycle": [0, 0, 0, 0, 0, 0, 0], "Si in a cycle": [0, 0, 0, 0, 0, 0, 0], "Rh from the precursor alone, with no sink for its carbon": [0, 0, 0, 0, 0, 0, 0], "Rh from the precursor alone, if its residues can form solids, and its carbon graphite, with no barrier": [0, 0, 0, 0, 0, 0, 0], "still_changing_in_the_last_cycle": "50 °C", "C left in broken ligands by its first dose": [0, 0, 0, 0, 0, 0, 0], "at_400_°C_where_the_cycles_give_no_growth": {"left_on_each_nm2": {"Si*": 15}}}, "rev-vdW-DF2, if every adsorbate crowds every other": {"50 to 100 °C": "no growth of RhSi", "125 to 150 °C": "no growth of RhSi, with solid C favoured", "175 to 350 °C": "no growth of RhSi, with solid SiO2 favoured", "375 to 650 °C": "no growth of RhSi"}}, "one_simulated_cycle": {"about": "Cycle 3 of rev-vdW-DF2's simulation at 375 °C, on each nm². Only the largest amounts are given.", "doses": [{"dose": "Rh(acac)3", "gases_given_off_less_taken_up": {"CH3CCH(g)": 6.4, "H2(g)": 4.6, "CH2CO(g)": 4.6, "CO(g)": 3.8, "Rh(acac)3(g)": -2.6, "C2H2(g)": 0.91, "H2O(g)": 0.66}, "left_after_its_purge": {"Si*": 13, "O*": 3.0, "OH*": 1.6, "CH3C(C)O*": 0.77, "CH3C(CH)O*": 0.41}, "change_in_solids": {"RhSi(s)": 2.3, "Rh3Si4(s)": 0.088}}, {"dose": "SiH4", "gases_given_off_less_taken_up": {"H2(g)": 5.1, "SiH4(g)": -3.4, "H2O(g)": 1.5, "CH3CCH(g)": 0.94, "C2H2(g)": 0.15, "CO2(g)": 0.1, "CO(g)": 0.033}, "left_after_its_purge": {"Si*": 15, "O*": 2.2, "OH*": 1.6, "CH3C(C)O*": 0.066}, "change_in_solids": {"RhSi(s)": -2.3, "Rh3Si4(s)": 0.77}}, {"dose": "H2", "gases_given_off_less_taken_up": {"H2O(g)": 3.9, "H2(g)": -3.2, "CH3CHCH2(g)": 0.078, "CH3CCH(g)": 0.021, "C2H4(g)": 0.013, "CO(g)": 0.0073}, "left_after_its_purge": {"Si*": 15}, "change_in_solids": {}}]}, "simulated_window_up_to_400_°C": {"rev-vdW-DF2": "375 °C", "r²SCAN+rVV10": "none", "optB88-vdW": "325 to 400 °C", "RPBE": "none", "agreement": "The functionals disagree on whether there is one.", "rev-vdW-DF2, if every adsorbate crowds every other": "none", "what the precursor's own deposition leaves of each window if its carbon can also become graphite with no barrier": {"rev-vdW-DF2": "none", "optB88-vdW": "325 to 400 °C"}, "caveat": "Within rev-vdW-DF2's window, a long dose of the precursor by itself favours solid SiO2. It might go on decomposing on that solid, which the model can't show, so a real window may end far lower.", "solids_within_a_cycle": "At 375 °C rev-vdW-DF2 favours solid SiO2 after Rh(acac)3, by 1.06 eV an atom; and SiO2 after SiH4, by 1.21 eV an atom. The model keeps such atoms on top, for another dose to remove, so a real film may be less pure, or that solid.", "self-limited growth, without the window's other conditions": {"rev-vdW-DF2": "275 to 375 °C", "r²SCAN+rVV10": "325 to 400 °C", "optB88-vdW": "275 to 400 °C", "RPBE": "none"}}}